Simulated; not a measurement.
{"formula": "Cs5TaO4F2", "space_group": "Amm2", "property": "refractive index and optical absorption", "method": {"name": "r²SCAN+rVV10 by independent particles, moved to HSE06's gap, without excitons, local fields, phonons or spin–orbit coupling", "program": "dft", "known_error": "In our tests on 54 crystals with direct gaps over 1.2 eV, it missed the refractive index measured below the gap by 3% on average, while Abbe numbers were about a quarter too high, and absorption near the edge was often only half the measured."}, "notes": ["The onsets share the error of HSE06's gap. In our tests on 35 oxides of early transition metals to which it gave over 4 eV, HSE06's gap was always wider than the measured one, mostly an edge of absorption, by 1.0 eV on average.", "The remaining notes are on the crystal's structure and ground state.", "In a wide-gap oxide of Ti, V, Nb, Ta, Mo or W, the gap in r²SCAN+rVV10 is typically 0 to 15% below the measured edge of absorption, by our tests."], "values": {"refractive_index_at_long_wavelengths": 1.66, "electronic_permittivity": 2.75, "refractive_index_at_589_nm": 1.68, "refractive_index_at_589_nm_by_polarisation": {"along a": 1.68, "along b": 1.68, "along c": 1.67}, "birefringence_at_long_wavelengths": 0.007, "birefringence_at_589_nm": 0.008, "abbe_number": 51, "onset_of_direct_absorption_at_1_per_μm_eV": 5.86, "onset_above_band_gap_eV": 0.72, "onset_of_direct_absorption_at_10_per_μm_eV": 6.87, "direct_absorption_at_589_nm_per_μm": 0, "efficiency_of_an_ideal_solar_cell_0.5_μm_thick_by_direct_absorption_percent": 0.0}, "structure": {"cell": {"a": 8.411, "b": 10.628, "c": 6.888}, "sites": [["Cs", "2a", 0, 0, 0], ["Cs", "8f", 0.2632, 0.1795, 0.4918], ["Ta", "2b", 0.5, 0, -0.0045], ["O", "4c", 0.3202, 0, 0.152], ["O", "4e", 0.5, 0.142, 0.8376], ["F", "4d", 0, 0.2266, 0.7513]], "relaxed_in": "r²SCAN+rVV10", "starting_structure": "a calculated one from the Alexandria database"}, "ground_state": {"method": "r²SCAN+rVV10", "program": "dft", "energy_above_hull_meV_per_atom": 27, "magnetic_order": "none"}, "notes_on_the_results": {"notes": ["Every transition is moved up by 1.03 eV, which makes the least direct gap 5.14 eV, as in HSE06. That is also its band gap.", "The transition across r²SCAN+rVV10's least direct gap, at Γ, is forbidden or nearly so: its Kane energy 2|p|²/m is under 0.01 eV. The first transition at that point whose mean Kane energy is 1 eV or more lies 2.10 eV higher.", "Direct absorption that is under 1 per μm, but can still matter in a thick piece, begins at the least direct gap of 5.14 eV.", "Some polarisation reaches 1 per μm at 5.82 eV, and at 5.97 eV all of them do, a spread of 0.15 eV. By axis, it is first reached at 5.82 eV along a, 5.82 eV along b and 5.97 eV along c.", "Up to 12 eV, the mean ε₂, smoothed by 0.1 eV, has peaks of 3.2 at 8.0 eV and 2.6 at 9.9 eV."]}, "run_times": {"this_property": ["HSE06 single point with band energies (12 atoms, 3×3×3 k-mesh, bands at 5 k-points): 13 s on 16 vCPUs (Intel Xeon).", "r²SCAN+rVV10 single point with independent-particle optics (12 atoms, 60 k-points, 30-point k-mesh for the optics, 109 bands, k·p interpolation between the k-points): 31 s on 4 vCPUs (AMD EPYC).", "r²SCAN+rVV10 single point with independent-particle optics (12 atoms, 60 k-points, 1 k-point for the optics, 34 empty bands): 58 s on 4 vCPUs (Intel Xeon).", "Together these used 9.4 vCPU-minutes."]}}